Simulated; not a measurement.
{"title": "HF turning OH into H₂O, on bare NiO(100) (after 1 HF)", "sort": "an anion's removal by an acid", "process": "chemical etching, by neutral molecules or atoms in a vacuum, with no ions, light or solvent", "equation": "*Ni + *OH + HF(g) → *Ni–F + H₂O(g)", "notation": "A star marks an atom that is bound to the rest of the solid, a dot a dangling bond, and (g) one molecule or atom in the gas. A cation is written with every halogen that touches it, shared ones included, and without its other anions, so that isn't its valence.", "surface": "bare NiO(100). The surface had already been through *Ni + *O + HF(g) → *Ni–F + *O–H. Each earlier step gave the lowest such product that a search found, whatever its barrier.", "molecules": ["HF, hydrogen fluoride"], "series": [{"series": "A molecule parts over two of the surface's atoms (the etchant: HF; the proton's relay: none; the earlier steps: 1 × HF on one anion; the atoms to which its halves are drawn: a cation and OH)", "what_changes": "the surface and its site", "here": "bare NiO(100); Ni and OH"}, {"series": "A molecule parts over two of the surface's atoms (the etchant: HX; the proton's relay: none; the surface: bare NiO(100); the earlier steps: 1 × HX on one O; the atoms to which its halves are drawn: Ni and OH)", "what_changes": "the halogen X", "here": "F"}], "method": {"slab": "The slab was cut from the bulk crystal, with 3 planes, of which the lowest is held. Its (111) planes of Ni have opposed moments, and the lattice is cubic, at that state's relaxed volume. Its back is bare and relaxed. For this record DFT relaxed all but the 32 held atoms of the slab's 98 (Ni₄₈HO₄₈F), in a periodic cell of 11.74 by 11.74 Å at 90° (1.38 nm²) that is 22.5 Å high.", "dft": "Plane-wave PAW DFT, with a cutoff of 570 eV (around which the plane waves fade out), the Γ point alone, Gaussian smearing of 0.01 eV and a dipole correction. Each gas is one molecule in a box, at the same cutoff. Structures were converged on r²SCAN+rVV10's own forces, to 0.03 eV/Å unless a doubt says otherwise, by our optimiser, in which a learned potential only chooses the next point. Each energy is then a single point with a search for lower electronic states, magnetic ones included. The values in HSE06-D3(BJ), rev-vdW-DF2, RPBE and ωB97M-V are such single points on r²SCAN+rVV10's structures, and not those methods' own minima or saddles. RPBE has no dispersion term, so can put a state that dispersion binds, as it does a large adsorbed molecule, far too high. The values on a finer k-mesh are single points on the same structures.", "search": "Paths were searched with the potential PET-MAD (PET-MAD-S 1.6, learned from r²SCAN without spin), with D3(BJ) added. From 4 choices of reacting atoms it relaxed 240 poses with the bonds half made, tried to climb from 0 of them to saddles, and drove the bonds from 78 other starts, and found 0 paths. The choices were of these sorts: over two bonded atoms; over two atoms that aren't bonded. 2 of the lowest paths were then tried in DFT. A path, or another reaction altogether, may exist. Beside those counts, a second search from 20 new starts, with another learned potential, offered DFT two further paths. The lowest product was also sought by a second search, from new starts.", "zero_point_terms": "They are harmonic, from the vibrations of 17 atoms at and around the reacting bonds, with all the others held."}, "known_errors": ["This sort of step hasn't been checked against measurements. Where 17 saddles from the same search were set against experiments, mostly for small molecules on silicon and metals, r²SCAN+rVV10's energy from the gas was off by 0.38 eV on average (70% of their mean size), and too low in 16.", "In a random 44 steps with a whole barrier, a harder search from another seed moved that by a mean 0.04 eV (3%), and lowered no highest saddle by over 0.05 eV, but in two it found only a barrier 0.3 or 0.5 eV (5 or 48%) higher. Of eight with a partial or stray path, it lowered one by 1.05 eV (75% of those barriers' mean). Of 11 with no barrier, it gave a saddle in one. ", "Energies are electronic ones, extrapolated to no smearing, with no zero-point, thermal or entropy terms and no spin–orbit coupling. They hold for this slab and coverage, and the slab's size wasn't varied for this case.", "A surface that earlier steps prepared may not be in its lowest form. "], "doubts": ["No Hubbard U is applied to Ni.", "Some of these results are doubtful; see the notes after them."], "reacting_bonds": {"mechanism_searched": "The molecule's F goes to Ni. Its H goes to OH, which leaves as H₂O.", "where_the_product's_search_began": "over two bonded atoms", "bonds_to_form": ["Ni73–F99", "O81–H100"], "bonds_to_break": ["F99–H100"], "bonds_free_to_break_or_stay": ["O81–Ni66", "O81–Ni73", "O81–Ni74"]}, "outcome": "No path for this step was found, so the barrier is unknown. The search ended thus: “It reacted in another way first.” The product is the lowest that a separate search with the potential found, relaxed by DFT. That was the first search's, and a lower one was then found.", "values": [{"quantity": "barrier", "definition": "No path was found.", "eV": null}, {"quantity": "adsorption energy", "definition": "The energy of the adsorbed complex less that of the reactants apart. It's negative where the gas binds, before it reacts. Only places near the reacting sites were searched.", "eV": {"HSE06-D3(BJ)": -1.11, "rev-vdW-DF2": -1.05, "RPBE": -0.7, "ωB97M-V": -1.2}, "zero_point_term_to_add_eV": {"r²SCAN+rVV10": 0.08}}, {"quantity": "reaction energy", "definition": "The energy of the products apart less that of the reactants apart. It's negative where the step releases energy.", "eV": {"r²SCAN+rVV10": 0.37, "HSE06-D3(BJ)": 0.46, "rev-vdW-DF2": 0.43, "RPBE": 0.27, "ωB97M-V": 0.27, "r²SCAN+rVV10 on a finer k-mesh": 0.39}, "agreement": "The slab's 4 methods with dispersion agree on the sign, and span 0.19 eV, or 51% of r²SCAN+rVV10's value. RPBE, without dispersion, has the same sign as r²SCAN+rVV10.", "zero_point_term_to_add_eV": {"r²SCAN+rVV10": 0.05}}, {"quantity": "reaction energy to the lowest product found", "definition": "The same equation's energy, to the lowest product of a separate search over sites and conformers, which a learned potential proposed and DFT relaxed. No path to that product was calculated. This case's series take this value. Its route or site: over two bonded atoms. In it Ni66 is bonded to O94, O50, O93, O82 and F99; Ni73 is bonded to F97, O92, O89, O84 and O57; Ni74 is bonded to O90, O89, O58, O82 and F99; F99 is bonded to Ni66, Ni33, Ni74 and Ni65. The lowest product also has Ni73–F97 formed, and Ni65–F97 parted, which its energy includes.", "eV": {"r²SCAN+rVV10": 0.17, "HSE06-D3(BJ)": 0.22, "rev-vdW-DF2": 0.16, "RPBE": -0.06, "ωB97M-V": 0.12, "r²SCAN+rVV10 on a finer k-mesh": 0.18}, "agreement": "The slab's 4 methods with dispersion agree on the sign, and span 0.10 eV, or 59% of r²SCAN+rVV10's value. RPBE, without dispersion, has the opposite sign to r²SCAN+rVV10."}], "notes": ["HSE06-D3(BJ)'s values are less sure, since the program warned of the surface before the step, the adsorbed complex and the surface after the step (dispersion reference change).", "D3's coefficients for Ni switch near these structures, by a step of about 0.07 eV for each such atom, so HSE06-D3(BJ)'s values, and any that build on them, are less sure."], "states": {"about": "All of these are r²SCAN+rVV10's, unless a key names another method. An atom's number is its place in the cell, and a bonded neighbour is any atom within about 1.3 times the sum of the covalent radii, which at a saddle can be a mere contact. Energies count from the surface before the step, with any arriving gas far away. Stiff vibrations are the harmonic ones above 1300 cm⁻¹, of the atoms around the reacting bonds alone. Atoms' moments are Hirshfeld's. A slab's gap and edges are those of the whole thin slab at its k-points, surface states and underside included, so they aren't the material's own. Where a molecule has no bound empty level, its LUMO is a state of its box. The dipole is the whole cell's, and is positive where its positive end is on top.", "in_order": [{"state": "the surface before the step", "is": "a minimum", "lengths_Å": {"O81–Ni66": 2.15, "O81–Ni73": 2.14, "O81–Ni74": 2.02}, "stiff_vibrations_per_cm": [1977], "bonded_neighbours_Å": {"Ni66": "O94 2.02, O50 2.03, O93 2.07, O82 2.08, O81 2.15", "Ni73": "O92 2.03, O57 2.04, O84 2.07, O89 2.08, O81 2.14", "Ni74": "O90 2.01, O81 2.02, O58 2.06, O82 2.09, O89 2.09", "O81": "H98 1.07, Ni74 2.02, Ni73 2.14, Ni66 2.15"}, "bader_charges_e": {"Ni66": 1.25, "Ni73": 1.25, "Ni74": 1.25, "O81": -1.31}, "moments_muB": {"cell": 0.0, "Ni1": 1.61, "Ni65": -1.61, "Ni74": 1.61, "Ni2": 1.6}, "gap_eV": {"r²SCAN+rVV10": 1.84, "HSE06-D3(BJ)": 3.64}, "band_edges_from_the_vacuum_eV": {"r²SCAN+rVV10": {"highest_filled": -5.24, "lowest_empty": -3.41}, "HSE06-D3(BJ)": {"highest_filled": -6.15, "lowest_empty": -2.51}}, "dipole_e_Å": -0.38}, {"state": "the arriving gas", "is": "a molecule of HF", "lengths_Å": {"F99–H100": 0.92}, "stiff_vibrations_per_cm": [4095], "bonded_neighbours_Å": {"F99": "H100 0.92", "H100": "F99 0.92"}, "bader_charges_e": {"F99": -0.72, "H100": 0.72}, "homo_lumo_gap_eV": {"r²SCAN+rVV10": 9.73, "HSE06-D3(BJ)": 10.74}}, {"state": "the adsorbed complex", "is": "a minimum off the path, the lowest that was found with the gas whole, which may lie at another site", "lengths_Å": {"F99–H100": 1.13, "H100–F97": 1.17, "F99–Ni66": 2.03}, "stiff_vibrations_per_cm": [1355, 1420, 3641], "bonded_neighbours_Å": {"Ni66": "F99 2.03, O94 2.03, O93 2.09, O82 2.11, O50 2.12", "F97": "H100 1.17, Ni65 2.02", "F99": "H100 1.13, Ni66 2.03", "H100": "F99 1.13, F97 1.17"}, "bader_charges_e": {"Ni66": 1.3, "F97": -0.77, "F99": -0.77, "H100": 0.72, "sum over the atoms from the gas": -0.04}, "moments_muB": {"cell": 0.0, "Ni1": 1.61, "Ni2": 1.61, "Ni66": -1.61, "Ni65": -1.61}, "gap_eV": {"r²SCAN+rVV10": 1.76, "HSE06-D3(BJ)": 3.63}, "dipole_e_Å": -0.42, "other_bonds_since_the_reactants": "Ni66–F99 and F97–H100 formed"}, {"state": "the surface after the step", "is": "a minimum", "lengths_Å": {"Ni73–F99": 2.05}, "bonded_neighbours_Å": {"Ni66": "O94 2.05, O93 2.06, O82 2.18, O50 2.19, F97 2.09", "Ni73": "O92 1.99, O57 2.04, O84 2.05, O89 2.08, F99 2.05", "Ni74": "O90 1.99, O58 2.04, O82 2.05, O89 2.08, F99 2.05", "F99": "Ni33 2.02, Ni74 2.05, Ni73 2.05"}, "bader_charges_e": {"Ni66": 1.3, "Ni73": 1.27, "Ni74": 1.27, "F99": -0.78}, "moments_muB": {"cell": 0.0, "Ni66": -1.63, "Ni65": -1.63, "Ni1": 1.61, "Ni2": 1.61}, "gap_eV": {"r²SCAN+rVV10": 1.69, "HSE06-D3(BJ)": 3.56}, "band_edges_from_the_vacuum_eV": {"r²SCAN+rVV10": {"highest_filled": -5.14, "lowest_empty": -3.46}, "HSE06-D3(BJ)": {"highest_filled": -6.08, "lowest_empty": -2.52}}, "dipole_e_Å": -0.39, "other_bonds_since_the_reactants": "Ni33–F99, Ni66–F97 and Ni74–F99 formed"}, {"state": "the leaving gas", "is": "a molecule of H₂O", "lengths_Å": {"O81–H100": 0.96}, "stiff_vibrations_per_cm": [1641, 3811, 3913], "bonded_neighbours_Å": {"O81": "H98 0.96, H100 0.96", "H100": "O81 0.96"}, "bader_charges_e": {"O81": -1.14, "H100": 0.57}, "homo_lumo_gap_eV": {"r²SCAN+rVV10": 7.22, "HSE06-D3(BJ)": 7.97}}]}, "structures": {"about": "Positions in Å of the reacting groups and the atoms that hold them, with the vacuum along +z. The minima and saddles are r²SCAN+rVV10's. The slab is periodic in its plane, so two bonded atoms may be printed a cell apart.", "the surface before the step": "Ni33 13.18 1.45 8.05; O50 11.75 2.92 8.07; O57 14.66 0.02 8.07; O58 14.65 2.91 8.08; Ni66 11.68 2.98 10.10; Ni73 14.70 -0.04 10.11; Ni74 14.72 2.99 10.13; O81 13.29 1.56 10.28; O82 13.19 4.42 10.12; O84 13.21 -1.48 10.08; O89 16.14 1.46 10.12; O90 16.14 4.42 10.11; O92 16.13 -1.47 10.11; O93 10.24 1.49 10.08; O94 10.25 4.41 10.11; F97 12.16 0.44 12.02; H98 12.93 1.20 11.22", "the surface after the step": "Ni33 13.19 1.46 7.99; O50 11.74 2.92 8.10; O57 14.67 0.00 8.06; O58 14.67 2.93 8.06; Ni66 11.61 2.87 10.28; Ni73 14.75 -0.08 10.10; Ni74 14.75 3.01 10.10; O82 13.20 4.35 10.15; O84 13.20 -1.43 10.15; O89 16.13 1.46 10.12; O90 16.15 4.43 10.12; O92 16.15 -1.50 10.12; O93 10.13 1.46 9.99; O94 10.25 4.39 10.13; F97 11.84 1.45 11.80; F99 13.41 1.46 10.00"}, "notes_on_the_results": {"doubts": ["The program warned of the lowest product in HSE06-D3(BJ) (dispersion reference change)."]}, "run_times": ["search for the lowest product with the learned potential PET-MAD and D3(BJ), 2 runs (98 to 100 atoms): 152 to 242 s each on 16 vCPUs (AMD EPYC, Intel Xeon).", "r²SCAN+rVV10 relaxation, with the learned potential PET-MAD choosing the steps, 12 runs (96 to 100 atoms): 212 to 891 s each on 16 vCPUs (AMD EPYC, Intel Xeon).", "r²SCAN+rVV10 single point, with a search for lower electronic states, 17 runs (96 to 100 atoms): 407 to 3,579 s each on 16 vCPUs (AMD EPYC, AMD EPYC 9755, Intel Xeon).", "r²SCAN+rVV10 relaxation of a molecule in the DFT code, with the learned potential PET-MAD choosing the steps, 2 runs (2 to 3 atoms): 11 to 66 s each on 8 vCPUs (AMD EPYC, Intel Xeon).", "r²SCAN+rVV10 single point of a molecule in the DFT code, with a search for lower electronic states, 4 runs (2 to 3 atoms): 13 to 53 s each on 8 vCPUs (AMD EPYC, AMD EPYC 9755, Intel Xeon).", "relaxations with the learned potential PET-MAD and D3(BJ), 2 runs (97 to 98 atoms): 115 to 121 s each on 8 vCPUs (AMD EPYC, Intel Xeon).", "search for the step's paths with the learned potential PET-MAD and D3(BJ), 2 runs (100 atoms): 4,032 to 5,245 s each on 16 vCPUs (AMD EPYC, Intel Xeon).", "starts for a second search with the learned potential PET-MAD and D3(BJ), 2 runs (100 atoms): 146 to 462 s each on 8 vCPUs (AMD EPYC, Intel Xeon).", "searches for saddles and their ends with a learned potential, and not DFT, 2 runs (100 atoms): 87 to 119 s each on one shared H100.", "single points on a second search's paths with the learned potential PET-MAD and D3(BJ), 2 runs (100 atoms): 168 to 171 s each on 4 vCPUs (AMD EPYC).", "r²SCAN+rVV10 search for saddles and their ends in the DFT code, with the learned potential PET-MAD choosing the steps, 2 runs (100 atoms): 7,596 to 7,930 s each on 16 vCPUs (Intel Xeon).", "first guesses at the step's saddles with the learned potential PET-MAD and D3(BJ) (100 atoms): 465 s on 16 vCPUs (AMD EPYC).", "relaxations with a learned potential, and not DFT (97 atoms): 34 s on one shared H100.", "checks of the proposed structures with the learned potential PET-MAD and D3(BJ) (100 atoms): 36 s on 8 vCPUs (AMD EPYC).", "rev-vdW-DF2 single point, with a search for lower electronic states, 5 runs (97 to 100 atoms): 406 to 1,361 s each on 16 vCPUs (AMD EPYC, Intel Xeon).", "RPBE single point, with a search for lower electronic states, 5 runs (97 to 100 atoms): 305 to 819 s each on 16 vCPUs (Intel Xeon).", "HSE06-D3(BJ) single point, with a search for lower electronic states, 5 runs (97 to 100 atoms): 22 to 32 s each on one H100.", "ωB97M-V single point, with a search for lower electronic states, 5 runs (97 to 100 atoms): 53 to 68 s each on one H100.", "rev-vdW-DF2 single point of a molecule in the DFT code, with a search for lower electronic states, 2 runs (2 to 3 atoms): 9 to 37 s each on 8 vCPUs (AMD EPYC, Intel Xeon).", "RPBE single point of a molecule in the DFT code, with a search for lower electronic states, 2 runs (2 to 3 atoms): 6 to 21 s each on 8 vCPUs (AMD EPYC, Intel Xeon).", "HSE06-D3(BJ) single point of a molecule in the DFT code, with a search for lower electronic states, 2 runs (2 to 3 atoms): 12 to 40 s each on 8 vCPUs (AMD EPYC, Intel Xeon).", "ωB97M-V single point of a molecule in the DFT code, with a search for lower electronic states, 2 runs (2 to 3 atoms): 30 to 140 s each on 8 vCPUs (AMD EPYC, Intel Xeon).", "r²SCAN+rVV10 force constants by finite differences in the DFT code, 4 runs (97 to 100 atoms): 2,767 to 4,284 s each on 16 vCPUs (Intel Xeon).", "r²SCAN+rVV10 force constants by finite differences in the DFT code, 2 runs (2 to 3 atoms): 25 to 154 s each on 8 vCPUs (AMD EPYC, Intel Xeon)."]}